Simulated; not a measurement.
{"formula": "AlSiO3", "space_group": "P-31m", "property": "Seebeck coefficient against doping and temperature", "of": {"carriers": "electrons"}, "method": {"name": "Boltzmann equation at a constant relaxation time, on HSE06's bands with spin–orbit coupling, as our own script fitted them to its levels and r²SCAN's", "program": "The DFT code and BoltzTraP2 26.3.1", "known_error": "In our only tests with gaps over 1 eV in r²SCAN, on three oxides and TiCoSb, whose gaps reach 2.2 eV, it fell short of all 14 measured coefficients, typically by a third."}, "notes": ["BoltzTraP2 interpolated the bands from 205 k-points that symmetry leaves distinct, and misses further points near the edges by about 2 meV.", "Each mass is that of one parabolic band with as many electrons and the same conductivity or Seebeck coefficient.", "The values without an axis are for grains of all orientations side by side.", "While one sign of carrier conducts, the coefficient depends on how the relaxation time changes with energy, and not on its length. The second set of values has scattering in proportion to the density of states, which in doped crystals missed measurements by more, nearly always falling short, and sometimes had the wrong sign.", "Doping only moves the Fermi level in the static crystal's bands, which is crude at 10²¹ per cm³. Phonon drag and polarons are left out, and whether the crystal can be so doped or so heated isn't calculated.", "The remaining notes are on the crystal's structure and ground state.", "The gap in r²SCAN is typically 20 to 30% too narrow, by our tests."], "caution": "Some of these results are doubtful; see the notes after them.", "values": {"net_doping_per_cm3": [1e+18, 1e+19, 1e+20, 1e+21], "seebeck_coefficient_microvolt_per_K": {"300 K": [-752, -554, -358, -179], "600 K": [-838, -640, -442, -247], "900 K": [-878, -679, -481, -284]}, "seebeck_coefficient_with_scattering_by_density_of_states_microvolt_per_K": {"300 K": [-643, -445, -252, -99], "600 K": [-782, -584, -388, -206], "900 K": [-864, -666, -469, -279]}, "seebeck_coefficient_by_axis_microvolt_per_K": {"a": {"300 K": [-760, -562, -366, -186], "600 K": [-846, -648, -450, -254], "900 K": [-882, -684, -486, -288]}, "c": {"300 K": [-744, -546, -351, -171], "600 K": [-829, -631, -433, -238], "900 K": [-872, -673, -475, -278]}}, "conductivity_over_relaxation_time_1e18_per_ohm_m_s": {"300 K": [0.013, 0.13, 1.3, 11], "600 K": [0.009, 0.089, 0.89, 8.4], "900 K": [0.0073, 0.073, 0.73, 7.1]}, "conductivity_over_relaxation_time_by_axis_1e18_per_ohm_m_s": {"a": {"300 K": [0.01, 0.1, 0.99, 8.9], "600 K": [0.0073, 0.073, 0.72, 6.9], "900 K": [0.0061, 0.061, 0.61, 6.0]}, "c": {"300 K": [0.019, 0.19, 1.9, 16], "600 K": [0.012, 0.12, 1.2, 11], "900 K": [0.0097, 0.097, 0.97, 9.3]}}, "fermi_level_above_the_conduction_band_bottom_eV": {"300 K": [-0.16, -0.1, -0.04, 0.03], "600 K": [-0.38, -0.27, -0.15, -0.02], "900 K": [-0.63, -0.45, -0.27, -0.09]}, "conductivity_mass_in_electron_masses": {"300 K": [2.1, 2.1, 2.2, 2.5], "600 K": [3.1, 3.1, 3.2, 3.3], "900 K": [3.8, 3.8, 3.9, 4.0]}, "seebeck_mass_in_electron_masses": {"300 K": [7.4, 7.4, 7.5, 8.0], "600 K": [7.2, 7.2, 7.2, 7.1], "900 K": [6.5, 6.5, 6.5, 6.4]}, "highest_power_factor_over_relaxation_time_1e10_W_per_m_K2_s": {"300 K": 36, "600 K": 51, "900 K": 57}, "doping_at_that_power_factor_per_cm3": {"300 K": 1e+21, "600 K": 1e+21, "900 K": 1e+21}, "seebeck_coefficient_at_that_power_factor_microvolt_per_K": {"300 K": -179, "600 K": -247, "900 K": -284}, "gap_of_these_bands_eV": 6.82}, "structure": {"cell": {"a": 4.712, "c": 5.587}, "sites": [["Al", "2c", "1/3", "2/3", 0], ["Si", "2e", 0, 0, 0.292], ["O", "6k", 0.33, 0, 0.1871]], "relaxed_in": "r²SCAN", "starting_structure": "a calculated one from the Alexandria database"}, "ground_state": {"method": "r²SCAN", "program": "dft", "energy_above_hull_meV_per_atom": 82, "magnetic_order": "none"}, "notes_on_the_results": {"notes": ["The bands are r²SCAN's, corrected by a fit to HSE06's own levels at 61 k-points. Near the edges the fit misses a point that is left out of it by about 7 meV, on average.", "The bands have a gap of 6.82 eV, against a gap of 5.89 eV in r²SCAN with spin–orbit coupling.", "Within 0.3 eV of their bottom, the conduction bands have minima at L (3 valleys), at M (3 valleys, 0.02 eV higher) and at a point near k = (0.67, −0.33, 0.28) (2 valleys, 0.08 eV higher). Here k is in the reciprocal axes of the conventional cell. Valleys with a barrier of under 15 meV between them count as one.", "The highest power factor is sought among the dopings of 10¹⁷ to 10²¹ per cm³ that give the coefficient the carriers' own sign, and leave the Fermi level within 0.5 eV of the gap. At 300, 600 and 900 K it is still rising at one of those limits."]}, "run_times": {"this_property": ["r²SCAN+SOC single point with band energies, 3 runs (10 atoms, 100 k-points): from 6 s (bands at 23 k-points) to 17 s (bands at 162 k-points) on 16 vCPUs (AMD EPYC), summing to 32 s.", "r²SCAN+SOC single point with band energies, 3 runs (10 atoms, 100 k-points): from 11 s (bands at 13 k-points) to 13 s (bands at 12 k-points) on 4 vCPUs (AMD EPYC), summing to 35 s.", "Gaussian-process model of a hybrid's correction to the bands, 3 runs: 1 to 2 s each on 4 vCPUs (AMD EPYC), summing to 4 s.", "HSE06+SOC single point with band energies, 2 runs (10 atoms, 4×4×4 k-mesh, light settings): 58 s (bands at 20 k-points) and 62 s (bands at 28 k-points) on 16 vCPUs (AMD EPYC).", "BoltzTraP2, band interpolation and Boltzmann transport (10 atoms, 4 bands, 205 irreducible k-points): 8 s on 4 vCPUs (AMD EPYC).", "BoltzTraP2, band interpolation and search for valleys (10 atoms, 4 bands, 205 irreducible k-points): 4 s on 4 vCPUs (AMD EPYC).", "Together these used 44 vCPU-minutes."]}}